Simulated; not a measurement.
{"formula": "NaSm3SiS7", "space_group": "P6_3", "property": "surface energy and band edges", "of": {"face": "(1 1 -2 1)", "terminations": ["S (out of NaS), with S at 0.56 Å, Sm at 1.11 Å, S at 1.25 Å, SmSi (out of Sm2SiS) at 1.41 Å and NaS at 1.92 Å beneath it as cut", "SmS (out of Sm2SiS), with S at 0.78 Å, S at 1.05 Å, Na (out of NaS) at 1.42 Å and S at 1.66 Å beneath it as cut"]}, "method": {"name": "r²SCAN on a slab", "program": "our DFT code"}, "notes": ["The cut isn't flat, but goes round some atoms.", "The cut breaks 15.6 Sm–S (2.84 to 3.12 Å) and 2.2 Na–S (2.71 to 2.72 Å) bonds per nm², for the two new faces together.", "The slab's two sides differ, so its energy and stress are their means, and any pair of numbers is in the order of the terminations.", "The slab is bare and stoichiometric. A learned potential (PET-OMat) chose its cut.", "The remaining notes are on the crystal's structure and ground state.", "Sm is calculated as trivalent, with its 4f electrons held in the core, so their moment and levels are left out. Its PAW file is pslibrary's, regenerated with an added f projector that was set by agreement with VASP.", "Sm's empty 4f level may really lie below the conduction band, and narrow the gap.", "The gap in r²SCAN is usually too narrow, unless a real 4f level lies inside it."], "caution": "Some of these results are doubtful; see the notes after them.", "values": {"mean_surface_energy_J_per_m2": null, "ionisation_energy_eV": null, "electron_affinity_eV": null}, "structure": {"cell": {"a": 10.153, "c": 5.735}, "sites": [["Na", "2a", 0, 0, 0], ["Sm", "6c", 0.1255, 0.3609, 0.2697], ["Si", "2b", "1/3", "2/3", 0.8582], ["S", "2b", "1/3", "2/3", 0.4918], ["S", "6c", 0.0898, 0.2585, 0.7488], ["S", "6c", 0.1129, 0.5901, 0.0045]], "relaxed_in": "r²SCAN", "starting_structure": "a calculated one from the Materials Project", "slab": {"atoms": 120, "thickness_A": 19.0, "surface_cell": {"a": 11.66, "b": 11.66, "gamma": 97.9}}}, "ground_state": {"method": "r²SCAN", "program": "our DFT code", "energy_above_hull_meV_per_atom": 24, "magnetic_order_without_4f_moments": "none"}, "notes_on_the_results": {"notes": ["As cut, the slab has an electric field inside, from a polar cut or from charge that passes between its sides, and it wasn't relaxed. Another termination of this face needn't have one. Such a field tilts a slab's levels, and makes its energy depend on its thickness. So its figures are unreliable, and none is given as a value."], "on_the_method": {"known_error": "None applies, since it gives no value."}}, "run_times": {"this_property": ["The learned potential PET-OMat, first guess at the structure, which DFT may not use (24 atoms): 10 s on 4 vCPUs (Intel Xeon).", "The learned potential PET-OMat, screening and relaxations of candidate slabs, 5 runs (at most 128 atoms): from 60 s (1 face) to 6.8 min (13 faces) on 16 vCPUs (AMD EPYC), summing to 12 min.", "Our DFT code, r²SCAN relaxation in a fixed cell, 6 runs (cell with vacuum): from 21 s (48 atoms, 6 k-points, 6 steps) to 1.7 min (72 atoms, 3 k-points, 8 steps) on 16 vCPUs, summing to 6.2 min.", "Our DFT code, r²SCAN single point, 20 runs: from 17 s (48 atoms, 8 k-points, cell with vacuum) to 29 min (120 atoms, 25 k-points, cell with vacuum) on 16 vCPUs, summing to 88 min.", "Our DFT code, r²SCAN single point, 5 runs (24 atoms): from 28 s (20 k-points) to 49 s (28 k-points) on 4 vCPUs (Intel Xeon), summing to 3.3 min.", "Our DFT code, r²SCAN single point with band energies, 3 runs (8 k-points, bands at 18 k-points, cell with vacuum): from 2.0 min (72 atoms) to 4.0 min (96 atoms) on 16 vCPUs (Intel Xeon), summing to 8.0 min.", "Our DFT code, r²SCAN single point with band energies, 2 runs (24 atoms, bands at 1 k-point): 25 s (16 k-points) and 39 s (36 k-points) on 4 vCPUs (Intel Xeon).", "Our DFT code, HSE06 single point with band energies (24 atoms, 36 k-points, bands at 2 k-points): 6.1 min on 16 vCPUs (Intel Xeon).", "Our DFT code, HSE06 single point, 3 runs (cell with vacuum): from 31 min (48 atoms, 6 k-points) to 86 min (72 atoms, 3 k-points) on 16 vCPUs (Intel Xeon), summing to 2.7 h.", "Together these used 75 vCPU-hours.", "These runs were for 7 cuts of its faces together."]}}